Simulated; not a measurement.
{"formula": "La3YMg", "space_group": "C2/m", "property": "relaxed structure and formation energy", "method": {"name": "r²SCAN", "program": "dft", "known_error": "On alloys and other crystals with few anions or none in our tests, it missed measured formation enthalpies by 0.05 eV per atom and volumes by 1.5% on average. Its competing phases and elements may have used any of our builds. Put on one zero, their energies agreed within 0.13 meV per atom in nine of ten, but about one magnetic run in fifty ended in another state."}, "notes": ["The hull is built from a list of measured and predicted phases of these elements, in the same method. Most of those were relaxed by a learned potential and then loosely by DFT, which in a few left the potential's cell as it was.", "In our tests the cohesive energies of 22 transition metals missed by 0.4 eV per atom on average, and a compound carries its elements' errors in proportion.", "The states at the Fermi level are averaged over about 0.1 eV.", "A label such as La1 counts that element's sites, in the structure's order.", "The formation energy is relative to double hcp La, hcp Y (ferromagnetic in r²SCAN, unlike the real metal; the moments lower that metal by about 40 meV per Y atom) and hcp Mg.", "Our list of phases has no other structure of this formula, so none was compared.", "r²SCAN can give a metal moments that are too large, or that the real one lacks, and can choose the wrong order."], "values": {"formation_energy_eV_per_atom": -0.032, "energy_above_hull_meV_per_atom": 28, "cohesive_energy_eV_per_atom": 3.56, "band_gap_eV": 0.0, "states_at_fermi_level_per_eV_per_atom": 0.86, "unenhanced_sommerfeld_coefficient_mJ_per_K2_per_mol_of_atoms": 2.04, "density_g_per_cm3": 5.11, "volume_Å3_per_atom": 34.46, "magnetic_order": "ferrimagnetic", "kind_of_order_is_decided_in_this_method": true, "net_moment_μB_per_formula_unit": 0.35, "dimensions_of_bonding": 3, "is_polar": false, "nearest_neighbours_Å": {"Y–Mg": 3.32, "La–Mg": 3.4, "La–La": 3.52}, "neighbours": {"La1": "4 Mg (2 at 3.40 and 2 at 3.54 Å) and 8 La at 3.52 to 4.00 Å", "La2": "2 Mg at 3.43 Å, 7 La at 3.52 to 3.84 Å and 3 Y (2 at 3.70 and 1 at 4.08 Å)", "La3": "9 La at 3.68 to 3.95 Å, 3 Y (2 at 3.74 and 1 at 3.76 Å) and 1 Mg at 4.03 Å", "Y": "2 Mg at 3.32 Å, 4 Y (2 at 3.60 and 2 at 3.84 Å) and 6 La at 3.70 to 4.08 Å", "Mg": "2 Y at 3.32 Å, 7 La (6 at 3.40 to 3.54 and 1 at 4.03 Å) and 2 Mg at 3.84 Å"}, "lowest_mixture_of_other_formulas": [{"formula": "La4Mg", "space_group": "I4/mmm", "share_of_atoms": 0.667, "formation_energy_eV_per_atom": -0.065, "structure_is_from": "the Materials Project"}, {"formula": "Y", "share_of_atoms": 0.2}, {"formula": "LaMg", "space_group": "Pm-3m", "share_of_atoms": 0.133, "formation_energy_eV_per_atom": -0.125, "structure_is_from": "the Materials Project"}], "energy_above_that_mixture_meV_per_atom": 28}, "structure": {"cell": {"a": 20.388, "b": 3.836, "c": 9.086, "beta": 104.11}, "sites": [["La", "4i", 0.0082, 0, 0.2852], ["La", "4i", 0.1861, 0, 0.3754], ["La", "4i", 0.4008, 0, 0.9711], ["Y", "4i", 0.211, 0, 0.8344], ["Mg", "4i", 0.3953, 0, 0.4113]], "relaxed_in": "r²SCAN", "before_relaxation": {"source": "a calculated one from the Alexandria database", "space_group": "C2/m", "cell": {"a": 19.53, "b": 3.753, "c": 9.425, "beta": 104.77}, "sites": [["La", "4i", 0.004, 0, 0.2715], ["La", "4i", 0.1901, 0, 0.3706], ["La", "4i", 0.3996, 0, 0.96], ["Y", "4i", 0.2041, 0, 0.8393], ["Mg", "4i", 0.3967, 0, 0.4283]]}}, "notes_on_the_results": {"notes": ["DFT reaches this structure both by itself and after a learned potential has taken the relaxation's first steps. No distortion of lower symmetry was looked for, except any that an order of spins or orbitals brings, so the crystal may be unstable against one."]}, "run_times": {"relaxation_and_ground_state": ["The learned potential PET-MAD, first guess at the structure, which DFT may not use (10 atoms): 16 s on 4 vCPUs (AMD EPYC).", "r²SCAN single point, 3 runs (10 atoms): from 23 s (108 k-points, light settings) to 78 s (36 k-points, spin-polarised) on 4 vCPUs (AMD EPYC), summing to 2.5 min.", "r²SCAN single point, 18 runs (spin-polarised): from 21 s (10 atoms, 108 k-points, light settings) to 2.9 min (40 atoms, 40 k-points, light settings) on 16 vCPUs (AMD EPYC), summing to 16 min.", "r²SCAN relaxation, 3 runs (spin-polarised): from 36 s (10 atoms, 60 k-points, 6 steps) to 3.3 min (20 atoms, 80 k-points, 6 steps) on 16 vCPUs (AMD EPYC), summing to 5.6 min.", "r²SCAN single point with band energies (10 atoms, 360 k-points, bands at 204 k-points, spin-polarised): 90 s on 16 vCPUs (AMD EPYC).", "Together these used 6.2 vCPU-hours."]}}